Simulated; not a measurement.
{"formula": "Ni14CuZn", "space_group": "Amm2", "property": "orbital make-up of the electronic states", "method": {"name": "r²SCAN, with Löwdin's projections of the states", "program": "our DFT code", "known_error": "In our tests on 61 crystals, our DFT code and VASP agreed within 0.05 eV on a centre and 1 point on a share nine times in ten, but another choice of orbitals often changes a share by 10 to 60% of itself, and typically moves a centre by 0.1 eV, or by 0.3 for an early metal's d and 0.7 for a metal's p."}, "notes": ["Our DFT code projects the states on free atoms' orbitals, made orthogonal by Löwdin's method, and our own script averages over energy, so counts and shares are approximate.", "A shell's centre is the mean energy of the middle 80% of its filled states, over all its element's atoms, and its marks are the means around their 10% and 90% points. Its count includes its share of the bonds, so a formally empty shell has one too.", "In our tests against measurement (in arXiv:1505.05245 and arXiv:2007.11150), r²SCAN put the d states of Zn and Cd 1.6 to 3.2 eV too high.", "Energies are from the Fermi level, and states are counted down to −12 eV, or −17 for Zn 3d. A shell may have gaps between its marks, so its centre is a mean and needn't be a level. Weight in a distant band can pull a mark far out, and the centre too.", "Densities of states are of both spins, and are converged to about 5%, except beside narrow peaks and in dips. Those at the Fermi level are averaged over about 0.1 eV, so beside a steep edge they take in its tail.", "The rest of the states lies in shells that aren't named, such as most elements' outer s, or in no orbital, as between the atoms. Most metals' empty p shells aren't projected on, so their neighbours' counts and shares take in part of that weight.", "The remaining notes are on the crystal's structure and ground state.", "r²SCAN can give a metal moments that are too large, or that the real one lacks, and can choose the wrong order."], "values": {"filled_shells": {"Ni 3d": {"electrons_per_atom": 8.8, "centre_eV": -2.23, "lower_mark_eV": -4.2, "upper_mark_eV": -0.7}, "Cu 3d": {"electrons_per_atom": 9.8, "centre_eV": -3.13, "lower_mark_eV": -4.5, "upper_mark_eV": -1.4}, "Zn 3d": {"electrons_per_atom": 10.0, "centre_eV": -7.51, "lower_mark_eV": -7.6, "upper_mark_eV": -6.7}}, "states_at_the_fermi_level_per_eV_per_atom": 1.05, "mean_states_per_eV_per_atom_in_ranges_from_the_fermi_level": {"−1.5 to 0 eV": 1.83, "−0.3 to 0 eV": 1.12, "0 to 0.3 eV": 1.06, "0 to 1.5 eV": 0.61}, "shares_at_the_fermi_level_percent": {"Ni 3d": 89, "Cu 3d": 1, "the rest": 10}, "states_at_the_fermi_level_per_eV_per_atom_of_its_element": {"Ni 3d": 1.06, "Cu 3d": 0.24, "Zn 3d": 0.013}}, "structure": {"cell": {"a": 8.105, "b": 4.933, "c": 8.565}, "sites": [["Ni", "2a", 0, 0, 0], ["Ni", "2a", 0, 0, 0.5001], ["Ni", "4c", 0.2489, 0, 0.1652], ["Ni", "4c", 0.2495, 0, 0.6656], ["Ni", "4d", 0, 0.2502, 0.2491], ["Ni", "4e", 0.5, 0.249, 0.5823], ["Ni", "8f", 0.2467, 0.2497, 0.9166], ["Cu", "2b", 0.5, 0, 0.8331], ["Zn", "2b", 0.5, 0, 0.3327]], "relaxed_in": "r²SCAN", "starting_structure": "a calculated one from the Alexandria database"}, "ground_state": {"method": "r²SCAN", "program": "our DFT code", "energy_above_hull_meV_per_atom": 33, "magnetic_order": "ferromagnetic"}, "notes_on_the_results": {"notes": ["Within 1.5 eV of the Fermi level the density of states, per eV and atom and averaged over about 0.1 eV, is highest (2.98) at −1.05 eV. Within 1.5 eV of the Fermi level it is lowest (0.28) at the upper end of that range."]}, "run_times": {"this_property": ["Our DFT code, r²SCAN single point with density of states (16 atoms, 320 k-points, 1,800-point k-mesh for the density of states, spin-polarised): 3.5 min on 16 vCPUs (AMD EPYC)."]}}